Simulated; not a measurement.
{"material": "amorphous Sn₇₂In₁₇Ga₁₁ oxide", "family": "amorphous oxide semiconductors", "design": {"base": "Sn", "second": "In", "second_percent": 17, "third": "Ga", "third_percent": 11, "fourth": null, "fourth_percent": 0}, "nominal_atomic_percent": {"Ga": 3.85, "In": 5.94, "O": 65.03, "Sn": 25.17}, "method": "One cell of this glass, which learned potentials quenched from the melt and DFT then relaxed. One cell's values scatter about the glass's. Springs kept the hot anions from pairing. So fast a quench leaves more disorder than a real glass has, and the composition may really crystallise or unmix. VASP then calculated the cells in r²SCAN+rVV10 at one k-point, without spin. A cell counts as relaxed if no force is over 0.15 eV/Å. A learned potential proposes how the ions follow a strain or a field, and directions in which it slides are pinned. That can leave one cell's modulus a fifth too high. The moduli are Voigt's averages, an upper bound. Neighbours are counted within 1.32 times the cation's usual distance to its three nearest anions, and their means are over the cations. The mean bond length averages each kind of bond's median. The formation energy is from the elements' crystals and molecules, whose runs had their own cutoff and k-meshes, with no correction. The electrons' responses are plain r²SCAN's. ε∞ is from our DFT code, by perturbation theory on a 3×3×3 mesh, with the cells as VASP had relaxed them. The ions' part of κ is VASP's, with Born charges from a finite field at one k-point. The spectrum is VASP's, of independent electrons on a 3×3×3 mesh, with the empty bands raised by HSE06's shift. Tauc's line is fitted where α is 30,000 to 200,000 per cm, and no gap is given where it ends well below the cells' lowest transitions. The index is at 633 nm, from our DFT code's ε∞, with that spectrum's dispersion.", "check_against_measurements": {"summary": "Against measurements on dense films and bulk glasses of oxides and oxynitrides, this method's mean error, and its root-mean-square error in a change, were: density 1% low and 5% (45 cases); Young's modulus 18% low and 21% (29 cases); index 1% high and 3% (34 cases); dielectric constant κ 3% low and 37% (76 cases); Tauc gap 13% low and 23% (31 cases, and 1 with no value). Over amorphous materials of all sorts, they were 1% high and 2% for 50 bond lengths, and 1% high and 13% for 53 coordination numbers. No formation energy or thermal conductivity was compared. Those cases had ε∞ from VASP's finite field at one k-point, so the index and κ with our DFT code's ε∞ haven't been compared with measurements.", "properties": {"density": {"bar": "met", "least_change_taken_as_resolved": "12%"}, "Young's modulus": {"bar": "missed, with an error in a change of 21% (23% among films), against a bar of 11% and 64% for predicting no change", "least_change_taken_as_resolved": "26%"}, "refractive index": {"bar": "missed, with an error in a change of 4.1% among films, against a bar of 3.5% and 19% for predicting no change", "least_change_taken_as_resolved": "7%"}, "dielectric constant κ": {"bar": "missed, with an error in a change of 37% (45% among films), against a bar of 15% and 90% for predicting no change", "least_change_taken_as_resolved": "57%"}, "mean bond length": {"bar": "missed, with an error in a change of 2.7% among films, against a bar of 2% and 22% for predicting no change", "least_change_taken_as_resolved": "4%"}, "mean coordination number": {"bar": "missed, with an error in a change of 13% (15% among films), against a bar of 10% and 69% for predicting no change", "least_change_taken_as_resolved": "17%"}}}, "atoms_in_the_cell": {"Ga": 4, "In": 6, "O": 65, "Sn": 25}, "density_g_per_cm3": 6.641, "youngs_modulus_gpa": 142.407, "mean_coordination": 5.914, "mean_bond_length_angstrom": 2.082, "formation_energy_ev_per_atom": -1.783, "static_dielectric_constant": 15.677, "refractive_index": 2.147, "tauc_gap_ev": 2.265, "bulk_modulus_gpa": 133.191, "shear_modulus_gpa": 53.869, "electronic_dielectric_constant": 4.361, "hse06_gap_between_levels_at_gamma_ev": 2.092, "failures": [], "structure_from_the_learned_potential": {"cubic_cell_side_angstrom": 10.771, "positions_angstrom": {"Ga": [[0.413, 4.254, 1.045], [7.259, 8.318, 9.163], [2.173, 10.564, 3.684], [2.29, 10.116, 0.409]], "In": [[4.257, 10.678, 8.915], [3.757, 5.105, 0.956], [4.274, 8.204, 1.667], [8.898, 3.858, 8.982], [4.708, 7.791, 5.149], [0.929, 5.801, 8.875]], "O": [[5.08, 4.569, 7.562], [10.52, 7.362, 10.036], [3.2, 2.799, 8.745], [8.361, 1.833, 10.534], [4.085, 3.059, 5.344], [7.99, 4.532, 0.111], [0.292, 1.953, 0.154], [3.103, 1.176, 0.947], [6.217, 2.293, 2.138], [9.618, 3.709, 4.737], [1.182, 3.174, 2.532], [4.27, 3.936, 2.755], [0.526, 10.267, 7.675], [6.422, 7.701, 6.467], [7.118, 3.828, 5.803], [8.987, 1.473, 2.197], [5.276, 6.502, 0.897], [3.77, 1.2, 3.463], [8.218, 6.2, 5.39], [2.635, 8.045, 4.834], [0.819, 9.885, 4.856], [10.679, 6.237, 4.692], [7.304, 4.444, 2.994], [2.341, 5.042, 4.591], [7.172, 2.594, 8.29], [10.626, 4.432, 9.998], [2.916, 0.012, 5.499], [2.984, 6.662, 2.232], [2.303, 0.291, 9.53], [0.718, 7.646, 7.429], [9.629, 3.955, 2.165], [5.751, 7.171, 9.004], [7.608, 7.678, 0.116], [0.407, 5.987, 1.864], [3.45, 9.172, 7.691], [5.271, 4.215, 10.361], [2.723, 6.277, 9.775], [7.805, 0.289, 6.992], [0.462, 9.681, 0.173], [1.2, 2.468, 5.033], [9.395, 1.028, 4.799], [3.688, 6.778, 6.924], [6.396, 1.725, 4.765], [8.737, 8.163, 8.022], [7.569, 5.468, 8.473], [10.094, 5.303, 7.396], [9.083, 9.499, 1.633], [9.648, 2.671, 7.298], [5.803, 9.911, 1.436], [0.482, 0.428, 2.798], [0.319, 8.357, 2.898], [2.165, 4.0, 0.355], [6.302, 9.84, 8.891], [8.975, 10.297, 9.706], [8.631, 7.02, 2.451], [1.792, 4.509, 7.271], [7.831, 9.676, 3.846], [9.338, 8.827, 5.611], [5.484, 9.846, 5.418], [3.676, 8.946, 10.436], [5.676, 7.885, 3.237], [2.813, 9.65, 2.18], [5.005, 1.249, 7.467], [5.23, 5.538, 5.105], [5.494, 1.273, 10.148]], "Sn": [[2.121, 2.194, 10.232], [6.67, 5.63, 6.668], [8.11, 2.066, 6.023], [7.397, 0.729, 9.077], [10.433, 9.066, 8.918], [10.438, 2.22, 3.488], [7.393, 9.392, 5.863], [4.95, 0.949, 1.567], [9.829, 0.46, 0.617], [9.769, 7.044, 6.418], [6.567, 5.808, 10.341], [3.52, 4.901, 6.299], [9.012, 5.395, 3.642], [9.891, 9.87, 3.842], [4.676, 0.925, 5.502], [10.209, 7.695, 1.22], [5.831, 3.684, 4.105], [7.251, 8.592, 2.19], [1.813, 9.307, 6.471], [5.157, 2.962, 8.775], [0.228, 3.794, 6.26], [3.815, 7.546, 8.806], [1.551, 6.782, 3.581], [2.724, 3.143, 3.759], [7.904, 3.054, 1.437]]}}, "structure_relaxed_by_dft": {"cubic_cell_side_angstrom": 10.755, "positions_angstrom": {"Ga": [[0.41, 4.253, 1.04], [7.257, 8.303, 9.142], [2.175, 10.555, 3.678], [2.286, 10.105, 0.404]], "In": [[4.248, 10.662, 8.889], [3.758, 5.091, 0.952], [4.266, 8.186, 1.665], [8.888, 3.856, 8.968], [4.696, 7.784, 5.15], [0.937, 5.792, 8.865]], "O": [[5.075, 4.563, 7.552], [10.523, 7.348, 10.023], [3.201, 2.8, 8.723], [8.332, 1.824, 10.529], [4.072, 3.049, 5.343], [7.992, 4.536, 0.117], [0.271, 1.945, 0.129], [3.098, 1.188, 0.932], [6.194, 2.299, 2.126], [9.614, 3.706, 4.73], [1.175, 3.168, 2.529], [4.26, 3.935, 2.753], [0.518, 10.271, 7.661], [6.415, 7.694, 6.473], [7.116, 3.822, 5.797], [8.963, 1.473, 2.202], [5.283, 6.491, 0.915], [3.754, 1.193, 3.45], [8.207, 6.189, 5.38], [2.626, 8.04, 4.826], [0.815, 9.878, 4.849], [10.667, 6.234, 4.69], [7.296, 4.435, 2.998], [2.33, 5.035, 4.589], [7.176, 2.585, 8.27], [10.618, 4.416, 9.973], [2.905, 0.033, 5.513], [2.972, 6.647, 2.222], [2.298, 0.294, 9.501], [0.732, 7.638, 7.416], [9.612, 3.952, 2.158], [5.744, 7.151, 8.997], [7.615, 7.664, 0.12], [0.395, 5.986, 1.862], [3.436, 9.153, 7.677], [5.286, 4.201, 10.355], [2.741, 6.243, 9.761], [7.796, 0.278, 6.989], [0.458, 9.671, 0.167], [1.199, 2.447, 5.028], [9.376, 1.025, 4.796], [3.68, 6.766, 6.915], [6.39, 1.719, 4.75], [8.744, 8.136, 8.013], [7.559, 5.455, 8.465], [10.078, 5.288, 7.382], [9.055, 9.49, 1.619], [9.648, 2.649, 7.292], [5.803, 9.899, 1.432], [0.471, 0.427, 2.775], [0.301, 8.349, 2.893], [2.166, 3.985, 0.352], [6.282, 9.82, 8.873], [8.96, 10.285, 9.684], [8.606, 7.01, 2.455], [1.792, 4.485, 7.271], [7.813, 9.664, 3.837], [9.321, 8.808, 5.599], [5.467, 9.836, 5.417], [3.67, 8.923, 10.419], [5.663, 7.883, 3.243], [2.812, 9.631, 2.175], [5.011, 1.258, 7.455], [5.222, 5.527, 5.091], [5.492, 1.27, 10.139]], "Sn": [[2.105, 2.192, 10.199], [6.666, 5.622, 6.657], [8.093, 2.058, 6.024], [7.377, 0.723, 9.068], [10.423, 9.06, 8.906], [10.418, 2.217, 3.482], [7.378, 9.379, 5.85], [4.945, 0.948, 1.544], [9.811, 0.455, 0.626], [9.757, 7.032, 6.411], [6.571, 5.805, 10.333], [3.513, 4.89, 6.294], [9.003, 5.39, 3.636], [9.873, 9.862, 3.846], [4.667, 0.932, 5.494], [10.171, 7.682, 1.216], [5.82, 3.683, 4.103], [7.234, 8.582, 2.19], [1.805, 9.306, 6.462], [5.158, 2.96, 8.764], [0.232, 3.773, 6.254], [3.817, 7.532, 8.793], [1.546, 6.783, 3.576], [2.715, 3.139, 3.753], [7.886, 3.054, 1.433]]}}, "run_times": ["r²SCAN response to a field in our DFT code, 4 runs (100 to 103 atoms): 27 to 34 s each on one H100."]}